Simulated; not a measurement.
{"formula": "Sc4OsCl4", "space_group": "C2/c", "property": "lattice thermal conductivity", "of": {"temperature_K": 300}, "method": {"name": "the phonons' Boltzmann equation with three-phonon, four-phonon and isotope scattering, and wave-like tunnelling between branches, on forces from r²SCAN", "program": "The DFT code, phono3py 4.13 and FourPhonon 1.3, with our own scripts for the force constants", "known_error": "In our test of r²SCAN near 300 K on 44 crystals that are bonded in three dimensions, it lay typically 13% above single crystals' measured values and 50% above polycrystals', and one in ten was off by a factor of 2."}, "notes": ["The crystal is taken as perfectly ordered, and any mixing of its elements on one kind of site, as in a solid solution, would usually lower the conductivity, and greatly if their masses differ widely.", "The conductivity is a mean over directions, for the perfect lattice as it is at 0 K, whether or not that survives to this temperature.", "The force constants were fitted to the forces in 78 randomly displaced supercells, with Born charges found by perturbation theory with r²SCAN.", "The strongest bonds set the cubic forces' share, which says little of a loosely held atom.", "The carriers' medians are weighted by the heat that each mode carries, and that of the free path needn't be the product of the other two. These medians follow whichever modes still carry the heat, so more scattering can raise them.", "The carriers' speed along a direction is only its part that way, and the figures that name no direction are of the mean.", "Branches are counted from the lowest at each wavevector.", "The phonons' mesh has 350 wavevectors, and a listed mode's share of the heat is that of all its equivalent wavevectors together. The modes nearest Γ also stand for the longer waves that the mesh misses, so their shares, and those of the lowest frequencies, depend on the mesh.", "Tunnelling between branches is in the conductivity, and is left out of the shares of the heat and of the medians.", "An element's sites are numbered in the order in which the structure lists them.", "Wavevectors q are in the reciprocal axes of the conventional cell.", "The values leave out spin–orbit coupling.", "The remaining notes are on the crystal's structure and ground state.", "With spin–orbit coupling a gap in r²SCAN is usually too narrow, so it needn't be nearer the real one than the gap without."], "structure": {"cell": {"a": 11.408, "b": 11.266, "c": 6.147, "beta": 90.77}, "sites": [["Sc", "8f", 0.0774, 0.1822, 0.484], ["Sc", "8f", 0.1803, 0.0772, 0.0135], ["Os", "4e", 0, 0.9903, 0.25], ["Cl", "8f", 0.1205, 0.3025, 0.1011], ["Cl", "8f", 0.1944, 0.3867, 0.6022]], "relaxed_in": "r²SCAN", "starting_structure": "a calculated one from the Materials Project"}, "values": {"conductivity_W_per_m_K": 2.8, "conductivity_by_axis_W_per_m_K": {"a": 1.8, "b": 1.8, "c": 4.7}, "isotopically_pure_conductivity_W_per_m_K": 2.8, "conductivity_in_100_nm_grains_W_per_m_K": 2.1, "conductivity_by_axis_within_one_100_nm_grain_W_per_m_K": {"a": 1.3, "b": 1.3, "c": 3.7}, "frequency_below_which_heat_is_carried_in_100_nm_grains_cm-1": {"50%": 61, "90%": 165}, "percent_of_heat_by_the_lowest_three_branches_in_100_nm_grains": 68, "lattice_thermal_diffusivity_mm2_per_s": 1.6, "isochoric_heat_capacity_MJ_per_m3_K": 1.76, "heat_carriers": {"median_free_path_nm": 24, "median_speed_km_per_s": 2.6, "median_lifetime_ps": 8.0, "percent_of_heat_capacity_that_carries_half_the_heat": 1.1}, "heat_carriers_along_the_best_direction": {"median_speed_km_per_s": 2.3, "median_lifetime_ps": 6.4, "percent_of_heat_capacity_that_carries_half_the_heat": 1.0}, "heat_carriers_along_the_worst_direction": {"median_speed_km_per_s": 1.8, "median_lifetime_ps": 11, "percent_of_heat_capacity_that_carries_half_the_heat": 0.31}, "frequency_below_which_heat_is_carried_cm-1": {"50%": 51, "90%": 144}, "percent_of_heat_by_frequency_cm-1": {"0 to 20": 8, "20 to 40": 23, "40 to 60": 28, "60 to 80": 10, "80 to 100": 14, "100 to 120": 4, "120 to 140": 3, "140 to 160": 2, "160 to 180": 2, "180 to 200": 2, "over 200": 4}, "percent_of_heat_by_branch": {"1": 25, "2": 22, "3": 28, "4": 7, "5": 2, "6": 1, "7 to 54": 15}, "modes_that_carry_the_most_heat": [{"branch": 3, "at": "q = (0, 0, 1/7)", "equivalent_wavevectors": 2, "frequency_cm-1": 42, "speed_km_per_s": 5.3, "lifetime_ps": 25, "percent_of_heat": 3.9}, {"branch": 3, "at": "q = (0, 1/5, 1/7)", "equivalent_wavevectors": 4, "frequency_cm-1": 47, "speed_km_per_s": 4.9, "lifetime_ps": 13, "percent_of_heat": 2.6}, {"branch": 3, "at": "q = (1/5, 0, 0)", "equivalent_wavevectors": 2, "frequency_cm-1": 24, "speed_km_per_s": 4.0, "lifetime_ps": 33, "percent_of_heat": 2.0}, {"branch": 3, "at": "q = (0, 1/5, 0)", "equivalent_wavevectors": 2, "frequency_cm-1": 25, "speed_km_per_s": 4.1, "lifetime_ps": 29, "percent_of_heat": 1.9}, {"branch": 1, "at": "q = (1/5, 1/5, 0)", "equivalent_wavevectors": 4, "frequency_cm-1": 16, "speed_km_per_s": 1.9, "lifetime_ps": 64, "percent_of_heat": 1.7}, {"branch": 1, "at": "q = (1/5, 0, 0)", "equivalent_wavevectors": 2, "frequency_cm-1": 15, "speed_km_per_s": 2.6, "lifetime_ps": 60, "percent_of_heat": 1.6}, {"branch": 2, "at": "q = (0, 1/5, 1/7)", "equivalent_wavevectors": 4, "frequency_cm-1": 27, "speed_km_per_s": 2.8, "lifetime_ps": 24, "percent_of_heat": 1.6}, {"branch": 3, "at": "q = (1/5, 0, −1/7)", "equivalent_wavevectors": 2, "frequency_cm-1": 48, "speed_km_per_s": 4.9, "lifetime_ps": 15, "percent_of_heat": 1.5}], "heat_capacity_weighted_anharmonic_linewidth_percent_of_frequency": 1.9, "cubic_forces_at_classical_thermal_displacements_percent_of_harmonic": 15, "four_phonon_percent_of_heat_carrying_phonons_scattering": 5, "tunnelling_percent_of_conductivity": 10}, "ground_state": {"method": "r²SCAN", "program": "dft", "energy_above_hull_meV_per_atom": 0, "magnetic_order": "none"}, "notes_on_the_results": {"notes": ["The conductivity would be 5% higher without four-phonon scattering, and unchanged in the relaxation-time approximation.", "Our own correction for the longest sound waves, which phono3py's mesh samples poorly, gives 13% of the conductivity.", "The grains' walls are taken to scatter every phonon. The conductivity in grains includes 0.28 W/(m K) of tunnelling, which was calculated again with the walls' scattering added to the modes' widths. The values by axis within one grain include tunnelling.", "Tunnelling isn't calculated again for the mean values without four-phonon scattering and with one isotope of each element, but is held at 0.28 W/(m K).", "By the fitted force constants, the lowest optical mode at Γ is 90 cm⁻¹, with 61% of its kinetic energy on Sc (32% on Sc1 and 29% on Sc2) and 38% on Cl (22% on Cl1 and 16% on Cl2); and the lowest mode of the waves that double the cell, at q = (1/2, 1/2, 0), is 33 cm⁻¹, with 44% of its kinetic energy on Os, 36% on Sc (18% on Sc2 and 18% on Sc1) and 20% on Cl (10% on Cl2). Under 40 cm⁻¹ the fit can be off by tens of cm⁻¹, and can hide a weak instability. A mode can be low because its atoms are heavy, so these shares needn't show which atom is held most loosely.", "A separate calculation of its harmonic spectrum, by frozen waves, found no imaginary mode at its own wavevectors.", "The remaining notes are on the crystal's structure and ground state.", "At its size, the gap in r²SCAN is typically 20 to 40% too narrow, by our tests, and can be under half the real one."]}, "run_times": {"this_property": ["Drawing of randomly displaced supercells: 2 s on 4 vCPUs (AMD EPYC).", "r²SCAN single point, 82 runs: from 11 s (72 atoms, 4 k-points) to 1.9 min (90 atoms, 12 k-points) on 16 vCPUs, summing to 52 min.", "r²SCAN DFPT permittivity and Born charges with their ground state (18 atoms, 54 k-points, further k-points of its own for the field's response): 28 s on 16 vCPUs (Intel Xeon).", "phono3py and FourPhonon, phonon Boltzmann transport with three-phonon scattering and randomly sampled four-phonon processes, after a fit of force constants to given forces (18 atoms, 350 three-phonon q-points): 3.4 min on 16 vCPUs (AMD EPYC).", "Together these used 15 vCPU-hours."]}}